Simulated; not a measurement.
{"formula": "CaAg2GeS4", "space_group": "I222", "property": "large polarons", "method": {"name": "r²SCAN, by Fröhlich's model and Feynman's solution of it, from the band masses, the Born charges and the vibrations at Γ", "program": "dft", "known_error": "In our tests on six simple semiconductors and halides, the electrons' coupling lay within 20% of the value that follows from measurements in five (listed by Devreese, arXiv:cond-mat/0004497) and was half of it in CuCl (whose measured phonon we took from memory), and holes, edges of d or f bands and compounds of Pb, Bi or Po weren't tested."}, "notes": ["Masses are in electron masses, at the polar phonons' energy from each band edge, and α is the Fröhlich coupling. The model leaves out short-range forces, which can trap a carrier whatever its α.", "Here k is in the reciprocal vectors of the cell that is given.", "The remaining notes are on the crystal's structure and ground state.", "r²SCAN puts Cu's and Ag's filled d levels too high, so such a compound's gap is typically 0.6 to 1.1 eV too narrow, and can close."], "caution": "Some of these results are doubtful; see the notes after them.", "structure": {"cell": {"a": 6.842, "b": 7.147, "c": 7.164}, "sites": [["Ag", "4g", 0, 0.2914, 0], ["Ca", "2b", 0.5, 0, 0], ["Ge", "2c", 0, 0, 0.5], ["S", "8k", 0.1866, 0.1817, 0.3225]], "relaxed_in": "r²SCAN", "starting_structure": "a calculated one, made by putting other elements into a structure from the Materials Project or the Crystallography Open Database and relaxing it with the learned potential PET-OMat"}, "values": {"electron_frohlich_coupling": 1.21, "electron_polaron_binding_meV": 29, "electron_polaron_mass_m_e": 0.34, "hole_frohlich_coupling": 1.53, "hole_polaron_binding_meV": 37, "hole_polaron_mass_m_e": 0.57, "mean_longitudinal_polar_phonon_meV": 24}, "ground_state": {"method": "r²SCAN", "program": "dft", "energy_above_hull_meV_per_atom": 33, "magnetic_order": "none"}, "notes_on_the_results": {"notes": ["ε∞ is 6.27 and ε₀ is 15.1, and 1/ε∞ − 1/ε₀, as a mean over directions, is 0.0916. The longitudinal polar modes that screen most lie between 11 and 50 meV. One mean stands for them only roughly.", "Electrons, at Γ: the conductivity mass is 0.27, and α uses ⟨√m⟩² = 0.28. Summed over the polar modes, α is 1.21, and with a mean phonon of 24 meV the length √(ħ/2mω) is 23.9 Å. The polaron is bound by 29.3 meV, and its mass is 0.34.", "Holes, at the zone-boundary point k = (0, 0, 1): the conductivity mass is 0.41, and α uses ⟨√m⟩² = 0.45. Summed over the polar modes, α is 1.53, and with a mean phonon of 24 meV the length √(ħ/2mω) is 18.7 Å. The polaron is bound by 37.4 meV, and its mass is 0.57. With the band's anisotropy, the coupling is taken to add to the polaron's mass as α = 1.74 would in a round band. By direction and band, the masses run from about 0.29 to 1.2 or more, so one mass stands for them only roughly.", "With so narrow a calculated gap, ε∞ and a light band's mass can be far off, and the polarons' values with them."]}, "run_times": {"this_property": ["r²SCAN DFPT Γ-point phonons, permittivity and Born charges with their ground state (8 atoms, 5×5×5 k-mesh, further k-points of its own for the field's response): 30 s on 16 vCPUs (AMD EPYC).", "r²SCAN single point with band energies, 2 runs (8 atoms, 5×5×5 k-mesh, bands at 56 k-points): 28 to 38 s each on 4 vCPUs (Intel Xeon).", "Together these used 12 vCPU-minutes."]}}